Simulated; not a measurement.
{"formula": "W6AlSi", "space_group": "Pm-3", "property": "relaxed structure and formation energy", "method": {"name": "r²SCAN", "program": "our DFT code", "known_error": "On alloys and other crystals with few anions or none in our tests, it missed measured formation enthalpies by 0.05 eV per atom and volumes by 1.5% on average. Its competing phases and elements may have used any of our builds. Put on one zero, their energies agreed within 0.13 meV per atom in nine of ten, but about one magnetic run in fifty ended in another state."}, "notes": ["A learned potential took the relaxation's first steps, and DFT finished it. No distortion of lower symmetry was looked for, except any that an order of spins or orbitals brings, so the crystal may be unstable against one.", "The values with spin–orbit coupling rest on a further run, with no atom moved. All the others leave it out. In our tests on six compounds, our DFT code and VASP differed by 0.01 eV per atom on average in the coupling's effect on the formation energy.", "The hull is built from a list of measured and predicted phases of these elements, in the same method. Most of those were relaxed by a learned potential and then loosely by DFT, which in a few left the potential's cell as it was.", "In our tests the cohesive energies of 22 transition metals missed by 0.4 eV per atom on average, and a compound carries its elements' errors in proportion.", "The states at the Fermi level are averaged over about 0.1 eV.", "The formation energy is relative to bcc W, fcc Al and diamond Si.", "Our list of phases has no other structure of this formula, so none was compared."], "structure": {"cell": {"a": 4.942}, "sites": [["W", "6f", 0.2507, 0, 0.5], ["Al", "1a", 0, 0, 0], ["Si", "1b", 0.5, 0.5, 0.5]], "relaxed_in": "r²SCAN", "before_relaxation": {"source": "a guess, made by putting other elements into another crystal's structure, and relaxing or resizing it with learned potentials", "space_group": "Pm-3", "cell": {"a": 4.948}, "sites": [["W", "6f", 0.2508, 0, 0.5], ["Al", "1a", 0, 0, 0], ["Si", "1b", 0.5, 0.5, 0.5]]}}, "values": {"formation_energy_eV_per_atom": -0.079, "energy_above_hull_meV_per_atom": 22, "cohesive_energy_eV_per_atom": 7.09, "band_gap_eV": 0.0, "states_at_fermi_level_per_eV_per_atom": 0.43, "unenhanced_sommerfeld_coefficient_mJ_per_K2_per_mol_of_atoms": 1.02, "density_g_per_cm3": 15.93, "volume_Å3_per_atom": 15.09, "magnetic_order": "none", "formation_energy_with_spin_orbit_eV_per_atom": -0.059, "band_gap_with_spin_orbit_eV": 0.0, "states_at_fermi_level_with_spin_orbit_per_eV_per_atom": 0.45, "dimensions_of_bonding": 3, "is_polar": false, "nearest_neighbours_Å": {"W–W": 2.46, "W–Al": 2.76, "W–Si": 2.76}, "neighbours": {"W": "10 W (1 at 2.46, 1 at 2.48 and 8 at 3.03 Å), 2 Si at 2.76 Å and 2 Al at 2.76 Å", "Al": "12 W at 2.76 Å [icosahedron]", "Si": "12 W at 2.76 Å [icosahedron]"}, "lowest_mixture_of_other_formulas": [{"formula": "W3Al", "space_group": "Pm-3n", "share_of_atoms": 0.5, "formation_energy_eV_per_atom": -0.082, "structure_is_by_analogy": true}, {"formula": "W2Si", "space_group": "Fddd", "share_of_atoms": 0.375, "formation_energy_eV_per_atom": -0.158, "structure_is_from": "OQMD"}, {"formula": "W", "share_of_atoms": 0.125}], "energy_above_that_mixture_meV_per_atom": 22}, "notes_on_the_results": {"notes": ["The relaxed crystal is itself among the listed phases, one built by analogy with a form of Mo₆AlSi.", "No lower state came from starting with parallel spins."]}, "run_times": {"relaxation_and_ground_state": ["The learned potential PET-MAD, first guess at the structure, which DFT may not use (8 atoms): 18 s on 4 vCPUs (Intel Xeon).", "Our DFT code, r²SCAN single point, 5 runs (8 atoms): from 6 s (250 k-points, light settings) to 10 s (686 k-points) on 4 vCPUs (AMD EPYC), summing to 38 s.", "Our DFT code, r²SCAN relaxation (8 atoms, 432 k-points, 5 steps): 13 s on 4 vCPUs (AMD EPYC).", "Our DFT code, r²SCAN single point with band energies (8 atoms, 432 k-points, bands at 139 k-points): 16 s on 4 vCPUs (AMD EPYC).", "Our DFT code, r²SCAN single point with density of states (8 atoms, 250 k-points, 2,000-point k-mesh for the density of states): 15 s on 4 vCPUs (AMD EPYC).", "Our DFT code, r²SCAN+SOC single point with density of states (8 atoms, 250 k-points, 2,000-point k-mesh for the density of states): 17 s on 16 vCPUs (AMD EPYC).", "Together these used 11 vCPU-minutes."]}}